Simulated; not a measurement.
{"title": "The residual resistivity of IrAl (CsCl type) with H between the sites, 6.1 for each 100 of all its sites", "composition, at.%": {"Ir": 47.1, "Al": 47.1, "H": 5.8}, "the perfect crystal": "IrAl (CsCl type), Pm-3m (221)", "series": ["The residual resistivity of IrAl (CsCl type) with H between the sites", "The residual resistivity of IrAl (CsCl type) with defects, about 6 for each 100 of all the crystal's sites", "The residual resistivity of conductors with H between the sites, about 6 for each 100 of all the crystal's sites"], "method": "The Kubo–Greenwood formula, summed by our own script on the levels and velocities of plane-wave PAW DFT in VASP 6.6.1, in r²SCAN, PBEsol and LDA, all on structures that PBEsol relaxed at 400 eV on 2×2×2 k-points. Each method has one self-consistent run on each cell, on 8 other inequivalent k-points, at 400 eV, with a Gaussian smearing of 0.1 eV and the PBE PAW datasets H, Al and Ir. The runs have no spin, and no moments were tried. A periodic cell conducts perfectly by itself, so each one's conductivity, as a mean over directions, was summed with an added scattering rate η of 0.1 to 0.5 eV (a Lorentzian's half width), and fitted to 1/(ρ + aη) + cη. The result is the cells' mean ρ, and the extrapolation is our own. The atoms are at rest, so it leaves out phonons, as well as grain boundaries, surfaces, spin–orbit coupling and localisation beyond the cell.", "structures found by": "Three supercells of different shapes each had 106 Ir and 106 Al sites. In each, 13 H atoms were put at random, but at least 2.1 Å apart, on images of one place. That place is the lowest that the learned potential PET-MAD found for a lone one, by relaxing it from 4 holes and points between neighbours. Each cell was shaken and relaxed on PET-MAD, and PBEsol then relaxed its atoms and its cell. The disorder is frozen in, and wasn't annealed. We didn't calculate whether the crystal would hold so much, or would hold it in this form, so a real film may instead have other defects, clusters or a second phase.", "our tests": "We compared about 680 of our results with about 3 defects for each 100 sites, in PBEsol, with the dilute limit by another method and program, which they needn't match exactly. In hosts with ample carriers, about 530 defects with no spin gave a median of 0.99 times that limit, with four fifths between 0.78 and 1.22 times, and all between 0.3 and 2.5. Another 70 weak scatterers, whose limit is under 5 µΩ·cm, gave 0.8 to 2.3 times, and 34 that were run with spin 0.2 to 1.9. In semimetals and other hosts with few carriers, 46 gave 0.1 to 3.3 times. That leaves out the cases that we call unresolved and ten whose guests lay in another place, and no larger amount was compared. The functionals share these errors, so their spread is no bound on them.", "lab check": "This method narrowly passed its lab check on crystals. r²SCAN (or PBEsol, for three with moments) was off by a factor of 1.32 on average, where our limit for passing is 1.35, against the measured residual resistivities of 21 crystals with 2 to 26% of vacancies or solutes. It gave 0.6 to 1.3 times the measured value, but 3.5 times for one nitride whose perfect crystal is unstable. It put in the right order all ten pairs that differ only in amount, and whose measured values differ by over 20%. None had interstitials or exchanged atoms, and none was of NiAl, TiN, Ru, Mo, Rh or Ir.", "doubts": ["Spin–orbit coupling, which these values lack, raised the resistivity of a lone defect of their sort by 67% in our other runs.", "Some of these results are doubtful; see the notes after them."], "results": {"r²SCAN": {"the residual resistivity, in µΩ·cm": 33.9, "the same from each cell alone, µΩ·cm": [17.1, 22.3, 62.3], "the same from η of 0.2 to 0.6 eV, µΩ·cm": 43.9, "the same for the perfect crystal, which should give zero, µΩ·cm": 1.2, "states at the Fermi level, per eV and atom": 0.26, "the perfect crystal's states there": 0.18}, "PBEsol": {"the residual resistivity, in µΩ·cm": 33.5, "the same from each cell alone, µΩ·cm": [15.9, 21.3, 63.3], "the same from η of 0.2 to 0.6 eV, µΩ·cm": 42.6, "the same for the perfect crystal, which should give zero, µΩ·cm": 2.0, "states at the Fermi level, per eV and atom": 0.27, "the perfect crystal's states there": 0.19}, "LDA": {"the residual resistivity, in µΩ·cm": 31.6, "the same from each cell alone, µΩ·cm": [15.0, 20.3, 59.5], "the same from η of 0.2 to 0.6 eV, µΩ·cm": 39.9, "the same for the perfect crystal, which should give zero, µΩ·cm": 2.2, "states at the Fermi level, per eV and atom": 0.28, "the perfect crystal's states there": 0.19}}, "the methods' range, as % of their mean": 7, "the resistivity over the number of defects for each 100 of all the sites, µΩ·cm": {"r²SCAN": 5.5, "PBEsol": 5.5, "LDA": 5.2}, "the relaxed cells, in PBEsol": {"density, g/cm³": 13.3, "the perfect crystal's density, g/cm³": 13.6, "swelling over the perfect crystal with as many sites, % by volume (unsure by 0.5 points or more)": 2.2, "a guest's mean number of host atoms within 1.25 times its distance from the second nearest": {"Al": 2.9, "Ir": 2.0}, "the largest principal strain of any cell against the perfect crystal, at equal volumes, % (unsure by up to 2 points)": 4.4, "rms move of the atoms from their sites, Å": 0.09, "shortest and typical distance from an atom of the first element to the nearest of the second, Å": {"H–H": [1.79, 2.8], "H–Al": [1.9, 2.05], "H–Ir": [1.62, 1.7], "Al–Al": [2.74, 2.93], "Al–Ir": [2.44, 2.56], "Ir–Ir": [2.81, 2.94]}}, "the first cell": {"vectors, Å": [[-0.007, -11.792, 5.897], [3.151, -5.895, -11.794], [15.726, 2.951, 2.938]], "atoms, Å": [["H", 7.83, -8.78, -5.94], ["H", 1.51, -8.83, 2.92], ["H", 1.56, -5.87, 0.0], ["H", 4.73, -5.86, -2.93], ["H", 8.92, -10.27, -5.93], ["H", 2.61, -8.83, 4.33], ["H", 17.27, -8.83, 0.03], ["H", 11.01, -11.81, -2.97], ["H", 16.2, -8.9, 4.43], ["H", 7.86, -11.8, -0.04], ["H", 3.61, -10.31, 0.0], ["H", 3.72, -7.4, -5.92], ["H", 14.13, -11.78, 2.95], ["Al", 4.66, -10.34, -7.42], ["Al", 4.7, -16.26, -4.43], ["Al", 4.71, -13.27, -4.45], ["Al", 4.71, -13.32, -1.49], ["Al", 4.69, -10.31, -4.43], ["Al", 4.78, -10.25, -1.56], ["Al", 4.85, -10.35, 1.53], ["Al", 4.79, -10.35, 4.42], ["Al", 4.77, -7.36, -7.51], ["Al", 4.76, -7.36, -4.34], ["Al", 4.79, -7.35, -1.48], ["Al", 4.86, -7.3, 1.45], ["Al", 4.78, -7.33, 4.41], ["Al", 4.74, -4.46, -7.38], ["Al", 4.76, -4.42, -4.42], ["Al", 4.8, -4.39, -1.45], ["Al", 4.8, -4.41, 1.47], ["Al", 7.8, -10.36, -7.51], ["Al", 4.72, -13.3, 1.51], ["Al", 4.76, -1.48, -1.47], ["Al", 4.77, -1.49, 1.46], ["Al", 7.91, -16.23, -4.44], ["Al", 7.84, -13.27, -4.46], ["Al", 7.84, -13.31, -1.51], ["Al", 7.76, -10.35, -4.38], ["Al", 7.86, -10.3, -1.51], ["Al", 7.88, -10.32, 1.45], ["Al", 7.88, -10.33, 4.42], ["Al", 7.9, -7.35, -7.41], ["Al", 7.94, -7.36, -4.46], ["Al", 7.95, -7.4, -1.5], ["Al", 7.91, -7.38, 1.45], ["Al", 7.92, -7.37, 4.42], ["Al", 11.04, -13.3, -4.42], ["Al", 7.89, -4.45, -7.38], ["Al", 7.93, -4.44, -4.48], ["Al", 7.95, -4.41, -1.49], ["Al", 7.91, -4.42, 1.47], ["Al", 7.96, -4.42, 4.4], ["Al", 7.87, -13.3, 1.45], ["Al", 7.9, -1.48, -1.49], ["Al", 7.89, -1.47, 1.47], ["Al", 11.1, -7.33, -7.41], ["Al", 11.02, -16.2, -4.42], ["Al", 11.04, -13.3, -1.49], ["Al", 11.1, -10.32, -4.42], ["Al", 11.04, -10.31, -1.5], ["Al", 10.99, -10.32, 1.45], ["Al", 10.94, -10.32, 4.42], ["Al", 11.1, -7.35, -4.41], ["Al", 11.01, -7.39, -1.5], ["Al", 10.99, -7.39, 1.46], ["Al", 10.98, -7.38, 4.43], ["Al", 14.19, -13.28, -4.42], ["Al", 11.04, -4.4, -7.4], ["Al", 11.04, -4.41, -4.45], ["Al", 11.01, -4.41, -1.5], ["Al", 10.99, -4.42, 1.46], ["Al", 10.99, -4.42, 4.42], ["Al", 11.01, -1.49, -4.45], ["Al", 10.96, -1.48, -1.49], ["Al", 10.99, -1.46, 1.46], ["Al", 14.14, -7.35, -7.37], ["Al", 11.0, 1.48, 1.47], ["Al", 14.19, -13.27, -1.45], ["Al", 14.19, -10.31, -4.41], ["Al", 14.15, -10.32, -1.46], ["Al", 14.08, -10.32, 1.46], ["Al", 14.08, -10.33, 4.43], ["Al", 14.15, -7.35, -4.41], ["Al", 14.09, -7.35, -1.47], ["Al", 14.04, -7.35, 1.48], ["Al", 14.06, -7.37, 4.41], ["Al", 14.07, -7.37, 7.41], ["Al", 14.15, -4.4, -7.37], ["Al", 14.15, -4.39, -4.41], ["Al", 14.12, -4.39, -1.47], ["Al", 14.06, -4.42, 1.48], ["Al", 14.05, -4.43, 4.42], ["Al", 17.24, -10.3, -4.4], ["Al", 14.15, -1.47, -4.43], ["Al", 14.12, -1.47, -1.46], ["Al", 14.07, -1.45, 1.47], ["Al", 14.07, -1.45, 4.42], ["Al", 14.08, 1.44, 1.49], ["Al", 17.26, -4.43, -7.35], ["Al", 17.28, -13.26, -1.45], ["Al", 17.29, -10.33, -1.47], ["Al", 17.31, -10.35, 1.46], ["Al", 1.65, -13.37, 1.56], ["Al", 17.22, -7.37, -4.43], ["Al", 17.22, -7.34, -1.43], ["Al", 1.53, -10.25, -1.45], ["Al", 1.59, -10.24, 1.49], ["Al", 1.49, -10.44, 4.49], ["Al", 17.24, -4.41, -4.42], ["Al", 17.2, -4.42, -1.43], ["Al", 1.48, -7.39, -1.47], ["Al", 1.5, -7.34, 1.48], ["Al", 4.59, -13.15, -7.35], ["Al", 17.3, -1.46, -4.44], ["Al", 1.53, -4.41, -4.36], ["Al", 1.53, -4.37, -1.45], ["Al", 1.54, -4.4, 1.49], ["Al", 1.58, -1.5, -1.44], ["Al", 4.71, -7.38, -10.35], ["Ir", 18.76, -8.84, -5.92], ["Ir", 18.8, -2.98, -8.81], ["Ir", 3.13, -14.75, -5.9], ["Ir", 3.15, -14.75, -2.96], ["Ir", 3.05, -11.78, -5.86], ["Ir", 3.28, -11.79, -2.92], ["Ir", 3.05, -11.89, 0.01], ["Ir", 3.15, -11.77, 2.95], ["Ir", 3.08, -8.84, -8.83], ["Ir", 3.01, -8.92, -5.88], ["Ir", 3.12, -8.82, -2.93], ["Ir", 3.17, -8.68, -0.01], ["Ir", 3.41, -8.82, 2.82], ["Ir", 3.11, -5.9, -8.82], ["Ir", 3.09, -5.84, -5.86], ["Ir", 2.97, -5.9, -2.93], ["Ir", 3.32, -5.85, -0.02], ["Ir", 3.12, -5.93, 2.89], ["Ir", 3.2, -2.98, -5.88], ["Ir", 3.2, -2.98, -2.91], ["Ir", 3.19, -2.94, 0.01], ["Ir", 3.19, 0.0, -0.01], ["Ir", 6.29, -14.75, -5.87], ["Ir", 6.29, -14.78, -2.98], ["Ir", 6.27, -11.79, -5.94], ["Ir", 6.27, -11.82, -2.96], ["Ir", 6.12, -11.81, -0.03], ["Ir", 6.35, -11.82, 2.94], ["Ir", 6.31, -8.85, -8.87], ["Ir", 6.12, -8.86, -5.93], ["Ir", 6.34, -8.81, -2.98], ["Ir", 6.34, -8.86, -0.03], ["Ir", 6.4, -8.83, 2.95], ["Ir", 6.32, -8.84, 5.88], ["Ir", 6.34, -5.91, -8.88], ["Ir", 6.3, -5.93, -5.91], ["Ir", 6.5, -5.89, -2.97], ["Ir", 6.43, -5.89, -0.03], ["Ir", 6.39, -5.88, 2.96], ["Ir", 6.31, -2.96, -5.91], ["Ir", 6.36, -2.97, -2.96], ["Ir", 6.38, -2.94, 0.0], ["Ir", 6.36, -2.94, 2.97], ["Ir", 6.35, -0.01, -0.01], ["Ir", 9.43, -14.74, -2.97], ["Ir", 9.53, -11.84, -5.9], ["Ir", 9.28, -11.81, -2.98], ["Ir", 9.59, -11.81, -0.05], ["Ir", 9.38, -11.8, 2.91], ["Ir", 9.69, -8.75, -5.92], ["Ir", 9.48, -8.87, -3.01], ["Ir", 9.45, -8.87, -0.03], ["Ir", 9.44, -8.85, 2.94], ["Ir", 9.44, -8.85, 5.9], ["Ir", 9.5, -5.89, -8.86], ["Ir", 9.53, -5.89, -5.93], ["Ir", 9.54, -5.9, -2.98], ["Ir", 9.48, -5.9, -0.02], ["Ir", 9.46, -5.9, 2.94], ["Ir", 9.46, -2.95, -5.93], ["Ir", 9.46, -2.96, -2.98], ["Ir", 9.46, -2.95, -0.01], ["Ir", 9.46, -2.94, 2.93], ["Ir", 9.43, 0.0, -0.01], ["Ir", 12.61, -14.72, -2.95], ["Ir", 12.62, -11.8, -5.88], ["Ir", 12.76, -11.8, -2.94], ["Ir", 12.62, -11.8, -0.01], ["Ir", 12.39, -11.8, 2.95], ["Ir", 12.66, -8.84, -5.9], ["Ir", 12.61, -8.85, -2.95], ["Ir", 12.51, -8.84, -0.01], ["Ir", 12.52, -8.87, 2.96], ["Ir", 12.53, -8.85, 5.89], ["Ir", 12.61, -5.87, -8.86], ["Ir", 12.62, -5.87, -5.9], ["Ir", 12.6, -5.88, -2.95], ["Ir", 12.52, -5.89, -0.01], ["Ir", 12.5, -5.9, 2.94], ["Ir", 12.51, -5.9, 5.9], ["Ir", 12.6, -2.95, -5.91], ["Ir", 12.56, -2.92, -2.96], ["Ir", 12.53, -2.94, -0.01], ["Ir", 12.48, -2.94, 2.95], ["Ir", 12.51, 0.0, -0.02], ["Ir", 12.52, 0.01, 2.95], ["Ir", 15.71, -14.74, -2.93], ["Ir", 15.76, -11.79, -2.92], ["Ir", 15.72, -11.77, 0.03], ["Ir", 15.87, -11.76, 2.97], ["Ir", 15.68, -8.83, -5.89], ["Ir", 15.69, -8.83, -2.92], ["Ir", 15.53, -8.82, 0.0], ["Ir", 15.65, -8.84, 2.84], ["Ir", 15.61, -8.85, 6.01], ["Ir", 15.68, -5.88, -5.89], ["Ir", 15.67, -5.87, -2.93], ["Ir", 15.61, -5.9, 0.02], ["Ir", 15.64, -5.91, 2.97], ["Ir", 15.54, -5.91, 5.91], ["Ir", 15.71, -2.94, -5.89], ["Ir", 15.7, -2.91, -2.94], ["Ir", 15.61, -2.93, 0.03], ["Ir", 15.52, -2.95, 2.96], ["Ir", 15.66, 0.03, 0.01], ["Ir", 15.66, -0.01, 2.95]]}, "notes_on_the_results": {"doubts": ["In r²SCAN, PBEsol and LDA the cells differ so much that the value is over 15% unsure.", "In r²SCAN, PBEsol and LDA a higher range of η moves the value by over 20%.", "A cell changed its shape by 4%, which a film's surroundings might not allow.", "A relaxation stopped early, with forces of up to 0.14 eV/Å and pressures of up to 0.2 GPa."]}, "run_times": ["relaxations with the learned potential PET-MAD, and not DFT, 5 runs (55 to 225 atoms): 24 to 43 s each on 4 vCPUs (AMD EPYC, Intel Xeon).", "PBEsol relaxation, in VASP, 9 runs (212 to 225 atoms): 726 to 4,955 s each on 32 vCPUs (AMD EPYC, Intel Xeon).", "r²SCAN single point with optical matrix elements, in VASP, 6 runs (212 to 225 atoms): 1,702 to 4,034 s each on 32 vCPUs (AMD EPYC).", "PBEsol single point with optical matrix elements, in VASP, 6 runs (212 to 225 atoms): 1,143 to 3,162 s each on 32 vCPUs (AMD EPYC).", "LDA single point with optical matrix elements, in VASP, 6 runs (212 to 225 atoms): 776 to 2,678 s each on 32 vCPUs (AMD EPYC, Intel Xeon)."]}